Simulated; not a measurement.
{"formula": "Sc5PdAu4", "space_group": "P4/mmm", "property": "plasma frequency and Fermi velocity", "method": {"name": "r²SCAN", "program": "The DFT code and BoltzTraP2 26.3.1", "known_error": "In our tests on 28 metals, its plasma frequencies missed the measured ones by 13% in the median and were mostly too high, most of all in the magnets Fe and FeSn, at 1.7 and 2.6 times the measured."}, "notes": ["BoltzTraP2 interpolated the bands from 720 irreducible k-points. The sums over the Fermi surface are at 300 K, without spin–orbit coupling. The plasma frequency is Drude's, unscreened. All electrons are taken to have one mean free path λ, which isn't calculated. Correlations that make electrons heavier are left out."], "values": {"plasma_frequency_eV": 5.4, "rms_fermi_velocity_1e5_m_per_s": 5.99, "resistivity_times_mean_free_path_1e-16_ohm_m2": 10.5, "lowest_plasma_frequency_eV": 4.87, "highest_plasma_frequency_eV": 5.64, "resistivity_times_mean_free_path_along_best_axis_1e-16_ohm_m2": 9.52, "resistivity_times_mean_free_path_along_worst_axis_1e-16_ohm_m2": 13.1}, "structure": {"cell": {"a": 3.369, "c": 16.814}, "sites": [["Sc", "1a", 0, 0, 0], ["Sc", "2g", 0, 0, 0.202], ["Sc", "2g", 0, 0, 0.4043], ["Pd", "1d", 0.5, 0.5, 0.5], ["Au", "2h", 0.5, 0.5, 0.1004], ["Au", "2h", 0.5, 0.5, 0.3039]], "relaxed_in": "r²SCAN", "starting_structure": "a calculated one from the Alexandria database"}, "ground_state": {"method": "r²SCAN", "program": "dft", "energy_above_hull_meV_per_atom": 6, "magnetic_order": "none"}, "notes_on_the_results": {"notes": ["The plasma frequency is 5.64 eV in the ab plane and 4.87 along c, with a root mean square of 5.40. On their own k-mesh, these sums have 0.59 states per eV and atom at the Fermi level.", "The resistivity times λ is 9.52 × 10⁻¹⁶ Ω m² in the ab plane and 13.1 along c, with a harmonic mean of 10.5."]}, "run_times": {"this_property": ["r²SCAN single point with band energies (10 atoms, 256 k-points, bands at 56 k-points): 24 s on 4 vCPUs (AMD EPYC).", "r²SCAN single point with band energies, 6 runs (10 atoms, 256 k-points): from 13 s (bands at 275 k-points) to 24 s (bands at 320 k-points) on 16 vCPUs (AMD EPYC), summing to 2.0 min.", "BoltzTraP2, band interpolation and Boltzmann transport, 4 runs (10 atoms, 9 bands): from 11 s (56 irreducible k-points) to 15 s (275 irreducible k-points) on 4 vCPUs (AMD EPYC), summing to 51 s.", "Together these used 36 vCPU-minutes."]}}